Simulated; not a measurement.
{"material": "amorphous Ge₅₆Ti₄₄ oxide", "family": "optical oxide films and glasses", "design": {"base": "Ge", "second": "Ti", "second_percent": 44, "third": null, "third_percent": 0, "fourth": null, "fourth_percent": 0}, "nominal_atomic_percent": {"Ge": 18.67, "O": 66.67, "Ti": 14.67}, "method": "One cell of this glass, which learned potentials quenched from the melt and DFT then relaxed. One cell's values scatter about the glass's. Springs kept the hot anions from pairing. So fast a quench leaves more disorder than a real glass has, and the composition may really crystallise or unmix. VASP then calculated the cells in r²SCAN+rVV10 at one k-point, without spin. A cell counts as relaxed if no force is over 0.15 eV/Å. A learned potential proposes how the ions follow a strain or a field, and directions in which it slides are pinned. That can leave one cell's modulus a fifth too high. The moduli are Voigt's averages, an upper bound. Neighbours are counted within 1.32 times the cation's usual distance to its three nearest anions, and their means are over the cations. The mean bond length averages each kind of bond's median. The formation energy is from the elements' crystals and molecules, whose runs had their own cutoff and k-meshes, with no correction. The electrons' responses are plain r²SCAN's. The spectrum is of independent electrons on a finer mesh, with the empty bands raised by HSE06's shift. Tauc's line is fitted where α is 30,000 to 200,000 per cm, and no gap is given where it ends well below the cells' lowest transitions. The index is at 633 nm, from ε∞ in a finite field, with that spectrum's dispersion.", "check_against_measurements": {"summary": "Against measurements on dense films and bulk glasses of oxides and oxynitrides, this method's mean error, and its root-mean-square error in a change, were: density 1% low and 5% (45 cases); Young's modulus 18% low and 21% (29 cases); index 1% high and 3% (34 cases); dielectric constant κ 3% low and 37% (76 cases); Tauc gap 13% low and 23% (31 cases, and 1 with no value). Over amorphous materials of all sorts, they were 1% high and 2% for 50 bond lengths, and 1% high and 13% for 53 coordination numbers. No formation energy or thermal conductivity was compared.", "properties": {"density": {"bar": "met", "least_change_taken_as_resolved": "12%"}, "Young's modulus": {"bar": "missed, with an error in a change of 21% (23% among films), against a bar of 11% and 64% for predicting no change", "least_change_taken_as_resolved": "26%"}, "refractive index": {"bar": "missed, with an error in a change of 4.1% among films, against a bar of 3.5% and 19% for predicting no change", "least_change_taken_as_resolved": "7%"}, "dielectric constant κ": {"bar": "missed, with an error in a change of 37% (45% among films), against a bar of 15% and 90% for predicting no change", "least_change_taken_as_resolved": "57%"}, "Tauc gap": {"bar": "missed, with an error in a change of 23%, against a bar of 9% and 39% for predicting no change", "least_change_taken_as_resolved": "26%"}, "mean bond length": {"bar": "missed, with an error in a change of 2.7% among films, against a bar of 2% and 22% for predicting no change", "least_change_taken_as_resolved": "4%"}, "mean coordination number": {"bar": "missed, with an error in a change of 13% (15% among films), against a bar of 10% and 69% for predicting no change", "least_change_taken_as_resolved": "17%"}}}, "atoms_in_the_cell": {"Ge": 19, "O": 68, "Ti": 15}, "density_g_per_cm3": 3.857, "youngs_modulus_gpa": 68.492, "mean_coordination": 4.706, "mean_bond_length_angstrom": 1.834, "formation_energy_ev_per_atom": -2.397, "bulk_modulus_gpa": 52.566, "shear_modulus_gpa": 26.696, "failures": [], "structure_from_the_learned_potential": {"cubic_cell_side_angstrom": 11.137, "positions_angstrom": {"Ge": [[7.202, 0.51, 3.706], [10.667, 3.811, 7.694], [3.208, 10.857, 0.136], [8.728, 3.995, 1.709], [4.962, 5.762, 11.123], [9.992, 0.02, 9.949], [1.389, 8.195, 4.866], [2.111, 4.807, 0.745], [7.304, 3.678, 4.425], [8.282, 5.714, 6.661], [2.674, 3.02, 7.317], [3.926, 8.105, 6.93], [3.595, 2.186, 1.825], [4.293, 8.515, 10.137], [10.422, 5.195, 10.545], [8.112, 0.841, 1.151], [9.335, 8.599, 5.947], [5.466, 7.002, 2.891], [10.365, 8.321, 0.006]], "O": [[5.049, 8.672, 2.673], [9.481, 10.082, 6.839], [2.81, 4.657, 5.178], [0.97, 1.689, 3.74], [6.961, 0.878, 10.779], [5.009, 6.26, 4.381], [0.513, 8.668, 1.135], [2.312, 8.285, 6.335], [4.741, 10.093, 10.798], [7.158, 6.952, 2.584], [8.313, 7.45, 6.892], [10.173, 3.29, 2.315], [8.703, 8.748, 4.292], [5.552, 10.802, 4.259], [9.03, 8.338, 1.115], [10.692, 6.875, 10.208], [9.601, 0.265, 0.487], [7.009, 10.953, 2.073], [2.314, 3.522, 1.956], [10.36, 0.787, 5.187], [2.204, 10.369, 9.927], [4.666, 6.024, 1.689], [10.274, 9.447, 9.812], [4.928, 1.034, 6.324], [8.807, 1.176, 2.939], [1.268, 11.07, 6.962], [7.377, 4.264, 2.758], [9.13, 5.26, 0.597], [5.456, 7.204, 10.247], [4.233, 0.643, 2.514], [1.245, 6.485, 4.36], [6.35, 2.057, 3.958], [0.731, 4.32, 10.937], [7.662, 0.058, 5.406], [7.376, 1.922, 7.275], [9.887, 6.325, 3.283], [10.182, 2.231, 7.264], [1.272, 4.042, 7.672], [3.759, 2.736, 3.618], [0.63, 9.771, 4.564], [5.091, 9.045, 6.04], [3.02, 11.003, 4.593], [5.901, 3.856, 5.576], [2.385, 2.188, 5.753], [2.78, 1.791, 8.537], [10.024, 5.145, 6.635], [0.184, 1.03, 9.525], [3.451, 4.92, 10.736], [8.786, 0.517, 8.778], [3.01, 7.854, 11.131], [9.844, 4.302, 9.164], [0.207, 3.983, 4.532], [8.788, 2.835, 4.949], [5.059, 2.828, 1.089], [2.774, 9.969, 1.59], [10.798, 7.627, 5.719], [2.905, 1.411, 0.358], [7.91, 5.36, 5.011], [4.232, 3.832, 7.343], [8.009, 2.672, 0.727], [6.297, 4.683, 10.766], [6.349, 10.555, 8.056], [3.858, 8.816, 8.5], [5.844, 2.474, 9.168], [7.248, 4.756, 7.72], [2.59, 8.447, 3.461], [1.716, 6.223, 1.653], [4.384, 6.436, 7.015]], "Ti": [[3.874, 9.973, 3.153], [9.153, 0.797, 6.564], [1.645, 0.407, 8.665], [10.811, 5.796, 4.743], [1.964, 3.318, 4.203], [6.262, 2.89, 10.98], [2.102, 8.015, 1.569], [5.931, 10.642, 6.253], [6.968, 0.844, 8.912], [4.394, 1.241, 4.555], [1.161, 0.238, 5.16], [4.429, 5.183, 5.71], [8.747, 7.671, 2.802], [10.217, 2.265, 3.853], [6.177, 3.299, 7.45]]}}, "structure_relaxed_by_dft": {"cubic_cell_side_angstrom": 11.111, "positions_angstrom": {"Ge": [[7.207, 0.457, 3.689], [10.654, 3.829, 7.698], [3.174, 10.832, 0.154], [8.677, 4.02, 1.709], [4.959, 5.738, 11.093], [9.992, 0.057, 9.889], [1.356, 8.163, 4.864], [2.096, 4.806, 0.747], [7.305, 3.642, 4.432], [8.278, 5.73, 6.66], [2.657, 2.993, 7.322], [3.895, 8.06, 6.93], [3.587, 2.184, 1.835], [4.287, 8.503, 10.127], [10.38, 5.203, 10.53], [8.114, 0.831, 1.136], [9.31, 8.63, 5.91], [5.462, 6.965, 2.882], [10.333, 8.335, 11.088]], "O": [[4.991, 8.616, 2.623], [9.471, 10.1, 6.828], [2.814, 4.638, 5.165], [0.977, 1.691, 3.692], [6.958, 0.866, 10.748], [5.019, 6.257, 4.397], [0.484, 8.659, 1.145], [2.275, 8.222, 6.343], [4.723, 10.097, 10.777], [7.16, 6.951, 2.587], [8.265, 7.477, 6.84], [10.127, 3.341, 2.343], [8.686, 8.799, 4.249], [5.558, 10.724, 4.233], [8.967, 8.382, 1.055], [10.677, 6.878, 10.168], [9.626, 0.308, 0.46], [7.029, 10.873, 2.049], [2.316, 3.533, 1.976], [10.366, 0.797, 5.168], [2.146, 10.31, 9.948], [4.694, 5.931, 1.702], [10.28, 9.455, 9.742], [4.907, 0.968, 6.301], [8.803, 1.161, 2.916], [1.275, 11.005, 6.933], [7.319, 4.25, 2.766], [9.067, 5.289, 0.593], [5.46, 7.195, 10.237], [4.262, 0.631, 2.506], [1.214, 6.434, 4.365], [6.346, 2.013, 3.95], [0.705, 4.306, 10.93], [7.647, 0.04, 5.401], [7.336, 1.921, 7.24], [9.865, 6.369, 3.224], [10.156, 2.252, 7.245], [1.29, 4.05, 7.708], [3.742, 2.701, 3.634], [0.621, 9.757, 4.536], [5.042, 8.987, 5.994], [3.027, 10.976, 4.579], [5.91, 3.842, 5.575], [2.302, 2.193, 5.757], [2.806, 1.738, 8.522], [10.032, 5.179, 6.653], [0.205, 1.07, 9.431], [3.436, 4.908, 10.703], [8.762, 0.547, 8.735], [3.015, 7.834, 0.023], [9.795, 4.292, 9.159], [0.187, 3.961, 4.542], [8.767, 2.758, 4.966], [5.054, 2.824, 1.097], [2.738, 9.958, 1.619], [10.756, 7.629, 5.681], [2.873, 1.417, 0.379], [7.997, 5.309, 4.998], [4.228, 3.786, 7.314], [7.991, 2.672, 0.729], [6.294, 4.658, 10.702], [6.342, 10.489, 8.039], [3.848, 8.817, 8.484], [5.818, 2.433, 9.144], [7.243, 4.772, 7.724], [2.565, 8.41, 3.471], [1.692, 6.213, 1.667], [4.369, 6.392, 7.041]], "Ti": [[3.861, 9.944, 3.155], [9.13, 0.847, 6.534], [1.661, 0.359, 8.635], [10.734, 5.778, 4.706], [1.942, 3.326, 4.198], [6.249, 2.871, 10.948], [2.079, 8.004, 1.585], [5.923, 10.559, 6.237], [6.942, 0.823, 8.881], [4.437, 1.222, 4.526], [1.163, 0.244, 5.144], [4.43, 5.166, 5.707], [8.731, 7.719, 2.756], [10.207, 2.243, 3.829], [6.172, 3.312, 7.46]]}}, "run_times": ["melt and quench on the learned potential PET-MAD-S 1.6 (with VASP's single points, to correct its pressure), 6 runs (102 atoms): 5,621 to 11,117 s each on 4 vCPUs (AMD EPYC, Intel Xeon).", "r²SCAN+rVV10 relaxation in VASP, 6 runs (102 atoms): 850 to 3,802 s each on 16 vCPUs (AMD EPYC, Intel Xeon).", "r²SCAN response to a field in VASP, 4 runs (102 atoms): 1,979 to 2,635 s each on 16 vCPUs (AMD EPYC, Intel Xeon).", "r²SCAN+rVV10 force constants in VASP, 4 runs (102 atoms): 1,360 to 2,421 s each on 16 vCPUs (AMD EPYC, Intel Xeon).", "r²SCAN+rVV10 elastic constants in VASP, 6 runs (102 atoms): 1,976 to 6,214 s each on 16 vCPUs (AMD EPYC, Intel Xeon).", "HSE06 levels in VASP, 4 runs (102 atoms): 368 to 459 s each on 16 vCPUs (AMD EPYC).", "r²SCAN optical spectrum in VASP, 4 runs (102 atoms): 670 to 1,221 s each on 16 vCPUs (AMD EPYC, Intel Xeon)."]}